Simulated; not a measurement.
{"formula": "RbSrNpBr6", "space_group": "P-31c", "property": "Bader charges", "method": {"name": "r²SCAN+U (U = 1 eV on Np), with Bader's analysis of the density", "program": "our DFT code", "known_error": "In our tests on over 100 crystals, our DFT code's and VASP's mean charges of an element differed by 0.01 e in the median, and by about 0.3 e at most, in perchlorates, where our DFT code's match a calculation with all the electrons."}, "notes": ["A Bader charge is not an oxidation state: in a salt it's usually smaller, and in an alloy it also counts how the atoms share the space.", "Our own script averages the atoms' charges, and gives any maximum of the density on a bond between two like atoms of a non-metal or metalloid to those atoms.", "The values leave out spin–orbit coupling.", "The remaining notes are on the crystal's structure and ground state.", "The ground state's moments on neptunium are the spins alone, without the orbital moments that spin–orbit coupling brings. The real moments on neptunium, and their order, may be quite different, or they may vanish.", "With spin–orbit coupling a gap in r²SCAN+U is usually too narrow, so it needn't be nearer the real one than the gap without.", "r²SCAN+U can choose the wrong magnetic order, or give one to a crystal that really has none."], "caution": "The crystal's structure or ground state is in some doubt; see the notes after the results.", "values": {"mean_charges_e": {"Rb": 0.88, "Sr": 1.6, "Np": 2.01, "Br": -0.75}, "mean_basin_volumes_Å3": {"Rb": 30.8, "Sr": 19.8, "Np": 22.5, "Br": 46.2}}, "structure": {"cell": {"a": 7.841, "c": 14.26}, "sites": [["Rb", "2b", 0, 0, 0], ["Sr", "2c", "1/3", "2/3", 0.25], ["Np", "2d", "2/3", "1/3", 0.25], ["Br", "12i", 0.0126, 0.3735, 0.6348]], "relaxed_in": "r²SCAN+U (U = 1 eV on Np)", "starting_structure": "a calculated one from the Alexandria database"}, "ground_state": {"method": "r²SCAN+U", "program": "our DFT code", "energy_above_hull_meV_per_atom": 36, "magnetic_order": "ferromagnetic", "kind_of_order_is_decided_in_this_method": false}, "notes_on_the_results": {"notes": ["The basins leave out 8% of the cell, where the density is under 0.001 electrons per bohr³.", "The remaining notes are on the crystal's structure and ground state.", "The magnetic order is undecided, since the lowest states are too close to rank with confidence. The spins lie 7.8 Å or more apart and hardly couple, so they would be paramagnetic at all but the lowest temperatures."]}, "run_times": {"this_property": ["Our DFT code, r²SCAN+U single point with Bader charges (18 atoms, 75 k-points, spin-polarised): 48 s on 16 vCPUs (Intel Xeon)."]}}